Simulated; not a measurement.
{"formula": "TbScO3", "space_group": "Pnma", "property": "relaxed structure and ground state", "method": {"name": "PBE", "program": "our DFT code", "in_general": "The crystal is relaxed with density functional theory in our DFT code, a plane-wave PAW code, using PBE, a GGA functional, with spin. DFT starts from a learned potential's guess (PET-MAD or PET-OMat) where that lies near the starting structure, and from the starting structure too where the guess goes far. A few collinear magnetic orders are tried wherever a moment survives, and the relaxation keeps the starting symmetry unless such an order lowers it. All this is at 0 K, for perfectly ordered crystals, without zero-point energy, spin–orbit coupling, a Hubbard U or long-range dispersion forces.", "caveats": ["Holding 4f in the core can leave false steps in formation energy against La and Lu, which keep it in the valence. We haven't measured them in PBE. A frozen 4f shell overstates the lanthanides' contraction. In our r²SCAN tests against measured cells, insulators' volumes were typically 2% too large with Pr or Nd and 1 to 2% too small with Dy to Tm, against 0.5% too large with Y, La or Lu.", "Tb's filled 4f level can really lie above the anions' bands, and narrow the gap greatly. Tb₂O₃'s measured optical gap is 3.8 eV (quoted by Gillen et al., arXiv:1208.0503), while in our test HSE06 gave 5.1 with that shell frozen.", "Our PAW files hold the 4f electrons of Tb in the core, as those of a trivalent ion, so its 4f moments and levels are left out unless a method treats that shell by name."]}, "notes": ["Tb is calculated as trivalent, with its 4f electrons held in the core, so their moment and levels are left out. Its PAW file is pslibrary's, regenerated by Quantum ESPRESSO 7.5's atomic code with an added f projector that was set by agreement with VASP.", "Holding 4f in the core can leave false steps in formation energy against La and Lu, which keep it in the valence. We haven't measured them in PBE. A frozen 4f shell overstates the lanthanides' contraction. In our r²SCAN tests against measured cells, insulators' volumes were typically 2% too large with Pr or Nd and 1 to 2% too small with Dy to Tm, against 0.5% too large with Y, La or Lu. Tb's filled 4f level can really lie above the anions' bands, and narrow the gap greatly. Tb₂O₃'s measured optical gap is 3.8 eV (quoted by Gillen et al., arXiv:1208.0503), while in our test HSE06 gave 5.1 with that shell frozen."], "values": {"volume_Å3_per_atom": 12.58, "density_g_per_cm3": 6.65, "formation_energy_eV_per_atom": -3.523, "band_gap_eV": 4.5, "least_direct_gap_eV": 4.5, "magnetic_order_without_4f_moments": "none"}, "structure": {"cell": {"a": 5.754, "b": 7.993, "c": 5.47}, "sites": [["Tb", "4c", 0.0616, 0.25, 0.4798], ["Sc", "4a", 0, 0, 0], ["O", "4c", 0.4455, 0.25, 0.6276], ["O", "8d", 0.1953, 0.5671, 0.6931]], "relaxed_in": "PBE", "starting_structure": "a measured one from the Crystallography Open Database", "before_relaxation": {"space_group": "Pnma", "cell": {"a": 5.729, "b": 7.917, "c": 5.465}, "sites": [["Tb", "4c", 0.0595, 0.25, 0.4836], ["Sc", "4a", 0, 0, 0], ["O", "4c", 0.4449, 0.25, 0.6202], ["O", "8d", 0.2007, 0.5564, 0.6918]]}}, "measured": ["Measured at an unlisted temperature: a = 5.729 Å, b = 7.917 Å and c = 5.465 Å (Liferovich and Mitchell, Journal of Solid State Chemistry 177, 2188, 2004; COD 1534045). The relaxed volume is 1.5% larger. In the measured cell, the relaxed fractional coordinates put every atom within 0.09 Å of its measured place."], "notes_on_the_results": {"notes": ["Relaxed TbScO₃: space group Pnma, 20 atoms in the primitive cell, 12.58 Å³ per atom, 6.65 g/cm³", "Neighbours: Tb has 8 O (6 at 2.25 to 2.56 and 2 at 2.89 Å) [1 more O at 3.39 Å]. Sc has 6 O (2 at 2.09, 2 at 2.12 and 2 at 2.14 Å) [ScO₆ octahedron, angles 87 to 93°]. O1 has 2 Sc at 2.14 Å and 2 Tb at 2.25 and 2.35 Å. O2 has 2 Sc at 2.09 and 2.12 Å and 3 Tb (1 at 2.28, 1 at 2.56 and 1 at 2.89 Å). The shortest Tb–Sc distance is 3.22 Å, Tb–Tb 3.82 Å and Sc–Sc 3.97 Å.", "Formation energy: −3.523 eV per atom, from hcp Tb (space group P6_3/mmc), hcp Sc (space group P6_3/mmc) and O₂ molecules.", "Magnetism: no moments survive from a start with parallel spins. Tb's 4f moment is left out, since its 4f electrons are held in the core.", "Band gap (PBE): 4.50 eV, direct, at Γ."]}, "run_times": {"this_calculation": ["Our DFT code, PBE single point, 2 runs (20 atoms): 9 s (150 k-points) and 10 s (36 k-points, spin-polarised) on 4 vCPUs (AMD EPYC).", "Our DFT code, PBE relaxation (20 atoms, 36 k-points, 7 steps): 27 s on 4 vCPUs (AMD EPYC).", "Our DFT code, PBE single point with band energies, 2 runs (20 atoms, 36 k-points): 5 s (bands at 4 k-points) and 15 s (bands at 70 k-points) on 4 vCPUs (AMD EPYC).", "Together these used 4.4 vCPU-minutes."]}}